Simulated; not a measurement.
{"formula": "Tm2S3", "space_group": "Ia-3", "property": "relaxed structure and ground state", "method": {"name": "LAK", "program": "VASP 6.6.1", "in_general": "The crystal is relaxed with density functional theory in VASP, a plane-wave PAW code, using LAK, a meta-GGA functional, with spin. DFT starts from a learned potential's guess (PET-MAD or PET-OMat) where that lies near the starting structure, and from the starting structure too where the guess goes far. A few collinear magnetic orders are tried wherever a moment survives, and the relaxation keeps the starting symmetry unless such an order lowers it. All this is at 0 K, for perfectly ordered crystals, without zero-point energy, spin–orbit coupling, a Hubbard U or long-range dispersion forces. VASP gives the energies, forces and stresses, and our own optimiser moves the atoms and the cell, with the stress corrected for the finite cutoff.", "caveats": ["Tm's empty 4f level may really lie below the conduction band, and narrow the gap.", "Holding 4f in the core can leave false steps in formation energy against La and Lu, which keep it in the valence. We haven't measured them in LAK. A frozen 4f shell overstates the lanthanides' contraction. In our r²SCAN tests against measured cells, insulators' volumes were typically 2% too large with Pr or Nd and 1 to 2% too small with Dy to Tm, against 0.5% too large with Y, La or Lu.", "Our PAW files hold the 4f electrons of Tm in the core, as those of a trivalent ion, so its 4f moments and levels are left out unless a method treats that shell by name."]}, "notes": ["Tm is calculated as trivalent, with its 4f electrons held in the core, so their moment and levels are left out.", "Holding 4f in the core can leave false steps in formation energy against La and Lu, which keep it in the valence. We haven't measured them in LAK. A frozen 4f shell overstates the lanthanides' contraction. In our r²SCAN tests against measured cells, insulators' volumes were typically 2% too large with Pr or Nd and 1 to 2% too small with Dy to Tm, against 0.5% too large with Y, La or Lu. Tm's empty 4f level may really lie below the conduction band, and narrow the gap."], "values": {"volume_Å3_per_atom": 24.98, "density_g_per_cm3": 5.77, "formation_energy_eV_per_atom": -2.375, "band_gap_eV": 2.97, "least_direct_gap_eV": 2.97, "magnetic_order_without_4f_moments": "none"}, "structure": {"cell": {"a": 12.596}, "sites": [["Tm", "8a", 0, 0, 0], ["Tm", "24d", 0.2959, 0, 0.25], ["S", "48e", 0.0903, 0.1429, 0.6333]], "relaxed_in": "LAK", "starting_structure": "a measured one from the Crystallography Open Database", "before_relaxation": {"space_group": "Ia-3", "cell": {"a": 12.489}, "sites": [["Tm", "8a", 0, 0, 0], ["Tm", "24d", 0.2978, 0, 0.25], ["S", "48e", 0.0891, 0.1438, 0.6334]]}}, "measured": ["Measured at an unlisted temperature: a = 12.489 Å (Zhurnal Neorganicheskoi Khimii 35, 869, 1990; COD 1537163). The relaxed volume is 2.6% larger. In the measured cell, the relaxed fractional coordinates put every atom within 0.03 Å of its measured place."], "notes_on_the_results": {"notes": ["Relaxed Tm₂S₃: space group Ia-3, 40 atoms in the primitive cell, 24.98 Å³ per atom, 5.77 g/cm³", "Neighbours: Tm1 has 6 S at 2.71 Å [TmS₆ octahedron, angles 83 to 97°]. Tm2 has 6 S (2 at 2.70 and 4 at 2.73 Å). S has 4 Tm (1 at 2.70, 1 at 2.71 and 2 at 2.73 Å).", "Formation energy: −2.375 eV per atom, from hcp Tm (space group P6_3/mmc, with weak ferromagnetic 5d moments in LAK) and orthorhombic S₈ (space group Fddd).", "Magnetism: no moments survive from a start with parallel spins. Tm's 4f moment is left out, since its 4f electrons are held in the core.", "Band gap (LAK): 2.97 eV, direct, at Γ."]}, "run_times": {"this_calculation": ["The learned potential PET-OMat, first guess at the structure, which DFT may not use (40 atoms): 7 s on 4 vCPUs (Intel Xeon).", "VASP, LAK single point (40 atoms, 2×2×2 k-mesh, spin-polarised, light settings): 11 min on 4 vCPUs (AMD EPYC).", "VASP, LAK single point (40 atoms, 3×3×3 k-mesh): 6.4 min on 16 vCPUs (AMD EPYC).", "The learned potential PET-OMat, finite-difference Hessian to precondition DFT's relaxation (40 atoms): 9 s on 4 vCPUs (Intel Xeon).", "VASP, LAK relaxation (40 atoms, 2×2×2 k-mesh, 4 steps): 8.7 min on 16 vCPUs (Intel Xeon).", "VASP, LAK single point with band energies (40 atoms, 3×3×3 k-mesh, bands at 10 k-points): 15 min on 16 vCPUs (AMD EPYC).", "Together these used 8.8 vCPU-hours."]}}